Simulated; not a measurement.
{"formula": "Co2B2O5", "space_group": "P-1", "property": "infrared spectrum", "method": {"name": "r²SCAN+U (U = 2.3 eV on Co), from the harmonic vibrations at Γ and the Born charges, with those charges from Berry phases, and with the electronic permittivity in HSE06", "program": "dft", "known_error": "In our tests of r²SCAN on 200 measured infrared and Raman lines of 41 crystals, half of the frequencies were within 1.6% and nine in ten within 7%, soft ones worst, but no intensity was compared with a measurement; none of those tests was on a magnet."}, "notes": ["In our tests HSE06's electronic permittivity was 5% below the measured one in MnO, and 7 to 25% below PBEsol+U's in four oxides.", "By symmetry, the optical modes are 27Ag, seen in Raman spectra alone; and 24Au, seen in infrared spectra alone.", "Only a few kinds of bond are examined in naming a mode's motion, so it may also stretch others.", "The lines are at their harmonic, transverse frequencies. Stability away from Γ wasn't calculated. Intensities are areas, averaged over directions and for a mole of the formula as it's written. A relative one has the largest as 100, and is null where symmetry forbids the line. Only the main shares of the kinetic energy are given.", "The remaining notes are on the crystal's structure and ground state.", "In our tests on oxides, the gap in r²SCAN with a U missed measured ones by 0.5 eV on average, and was about as often too wide as too narrow.", "r²SCAN+U can choose the wrong magnetic order, or give one to a crystal that really has none."], "values": {"infrared_active_lines": 24, "strongest_line_cm-1": 1380, "its_intensity_km_per_mol": 2294, "total_intensity_km_per_mol": 7509, "highest_polar_longitudinal_frequency_cm-1": 1545, "lines": [{"frequency_cm-1": 93, "symmetry": "Ag", "relative_intensity": null, "raman_active": true, "kinetic_energy": "Co 64%, O 33%"}, {"frequency_cm-1": 105, "symmetry": "Au", "relative_intensity": 0, "raman_active": false, "kinetic_energy": "Co 69%, O 30%"}, {"frequency_cm-1": 108, "symmetry": "Ag", "relative_intensity": null, "raman_active": true, "kinetic_energy": "Co 73%, O 23%"}, {"frequency_cm-1": 129, "symmetry": "Ag", "relative_intensity": null, "raman_active": true, "kinetic_energy": "O 51%, Co 39%"}, {"frequency_cm-1": 144, "symmetry": "Ag", "relative_intensity": null, "raman_active": true, "kinetic_energy": "Co 64%, O 29%"}, {"frequency_cm-1": 158, "symmetry": "Ag", "relative_intensity": null, "raman_active": true, "kinetic_energy": "Co 48%, O 45%"}, {"frequency_cm-1": 167, "symmetry": "Au", "relative_intensity": 3, "raman_active": false, "kinetic_energy": "O 68%, Co 24%"}, {"frequency_cm-1": 173, "symmetry": "Au", "relative_intensity": 1, "raman_active": false, "kinetic_energy": "Co 58%, O 39%"}, {"frequency_cm-1": 180, "symmetry": "Au", "relative_intensity": 3, "raman_active": false, "kinetic_energy": "Co 50%, O 47%"}, {"frequency_cm-1": 190, "symmetry": "Ag", "relative_intensity": null, "raman_active": true, "kinetic_energy": "Co 62%, O 30%"}, {"frequency_cm-1": 204, "symmetry": "Ag", "relative_intensity": null, "raman_active": true, "kinetic_energy": "O 55%, Co 40%"}, {"frequency_cm-1": 228, "symmetry": "Au", "relative_intensity": 0, "raman_active": false, "kinetic_energy": "Co 73%, O 24%"}, {"frequency_cm-1": 228, "symmetry": "Ag", "relative_intensity": null, "raman_active": true, "kinetic_energy": "Co 87%"}, {"frequency_cm-1": 250, "symmetry": "Au", "relative_intensity": 5, "raman_active": false, "kinetic_energy": "O 82%", "motion": "bends B₂O₅ groups"}, {"frequency_cm-1": 255, "symmetry": "Ag", "relative_intensity": null, "raman_active": true, "kinetic_energy": "O 87%", "motion": "turns B₂O₅ groups"}, {"frequency_cm-1": 266, "symmetry": "Ag", "relative_intensity": null, "raman_active": true, "kinetic_energy": "O 77%, Co 21%", "motion": "stretches Co–O"}, {"frequency_cm-1": 275, "symmetry": "Au", "relative_intensity": 0, "raman_active": false, "kinetic_energy": "O 77%", "motion": "turns B₂O₅ groups"}, {"frequency_cm-1": 290, "symmetry": "Au", "relative_intensity": 15, "raman_active": false, "kinetic_energy": "O 62%, Co 32%", "motion": "stretches Co–O"}, {"frequency_cm-1": 293, "symmetry": "Ag", "relative_intensity": null, "raman_active": true, "kinetic_energy": "O 81%, Co 16%", "motion": "stretches Co–O"}, {"frequency_cm-1": 300, "symmetry": "Au", "relative_intensity": 11, "raman_active": false, "kinetic_energy": "O 67%, Co 28%", "motion": "stretches Co–O"}, {"frequency_cm-1": 313, "symmetry": "Ag", "relative_intensity": null, "raman_active": true, "kinetic_energy": "O 77%, B 17%", "motion": "stretches Co–O"}, {"frequency_cm-1": 319, "symmetry": "Au", "relative_intensity": 8, "raman_active": false, "kinetic_energy": "O 59%, Co 29%", "motion": "stretches Co–O"}, {"frequency_cm-1": 324, "symmetry": "Ag", "relative_intensity": null, "raman_active": true, "kinetic_energy": "O 71%, Co 19%", "motion": "stretches Co–O"}, {"frequency_cm-1": 349, "symmetry": "Au", "relative_intensity": 3, "raman_active": false, "kinetic_energy": "O 77%, Co 20%", "motion": "stretches Co–O"}, {"frequency_cm-1": 357, "symmetry": "Ag", "relative_intensity": null, "raman_active": true, "kinetic_energy": "O 68%, Co 25%", "motion": "stretches Co–O"}, {"frequency_cm-1": 362, "symmetry": "Ag", "relative_intensity": null, "raman_active": true, "kinetic_energy": "O 75%", "motion": "stretches Co–O"}, {"frequency_cm-1": 375, "symmetry": "Au", "relative_intensity": 3, "raman_active": false, "kinetic_energy": "O 77%, Co 17%", "motion": "bends B₂O₅ groups"}, {"frequency_cm-1": 455, "symmetry": "Au", "relative_intensity": 0, "raman_active": false, "kinetic_energy": "O 84%", "motion": "bends B₂O₅ groups"}, {"frequency_cm-1": 461, "symmetry": "Ag", "relative_intensity": null, "raman_active": true, "kinetic_energy": "O 87%", "motion": "bends B₂O₅ groups"}, {"frequency_cm-1": 524, "symmetry": "Au", "relative_intensity": 0, "raman_active": false, "kinetic_energy": "O 78%, B 21%", "motion": "bends B₂O₅ groups"}, {"frequency_cm-1": 529, "symmetry": "Ag", "relative_intensity": null, "raman_active": true, "kinetic_energy": "O 79%, B 17%", "motion": "bends B₂O₅ groups"}, {"frequency_cm-1": 591, "symmetry": "Au", "relative_intensity": 9, "raman_active": false, "kinetic_energy": "O 82%, B 18%", "motion": "bends B₂O₅ groups"}, {"frequency_cm-1": 609, "symmetry": "Ag", "relative_intensity": null, "raman_active": true, "kinetic_energy": "O 78%, B 21%", "motion": "bends B₂O₅ groups"}, {"frequency_cm-1": 660, "symmetry": "Au", "relative_intensity": 16, "raman_active": false, "kinetic_energy": "B 70%, O 29%", "motion": "bends B₂O₅ groups"}, {"frequency_cm-1": 671, "symmetry": "Ag", "relative_intensity": null, "raman_active": true, "kinetic_energy": "B 66%, O 33%", "motion": "bends B₂O₅ groups"}, {"frequency_cm-1": 691, "symmetry": "Ag", "relative_intensity": null, "raman_active": true, "kinetic_energy": "O 85%", "motion": "bends B₂O₅ groups"}, {"frequency_cm-1": 694, "symmetry": "Au", "relative_intensity": 0, "raman_active": false, "kinetic_energy": "O 53%, B 47%", "motion": "bends B₂O₅ groups"}, {"frequency_cm-1": 699, "symmetry": "Ag", "relative_intensity": null, "raman_active": true, "kinetic_energy": "B 76%, O 24%", "motion": "bends B₂O₅ groups"}, {"frequency_cm-1": 700, "symmetry": "Au", "relative_intensity": 5, "raman_active": false, "kinetic_energy": "O 50%, B 49%", "motion": "bends B₂O₅ groups"}, {"frequency_cm-1": 821, "symmetry": "Au", "relative_intensity": 0, "raman_active": false, "kinetic_energy": "O 80%, B 19%", "motion": "stretches B–O symmetrically"}, {"frequency_cm-1": 832, "symmetry": "Ag", "relative_intensity": null, "raman_active": true, "kinetic_energy": "O 80%, B 20%", "motion": "stretches B–O symmetrically"}, {"frequency_cm-1": 1016, "symmetry": "Au", "relative_intensity": 9, "raman_active": false, "kinetic_energy": "O 92%", "motion": "stretches B–O symmetrically"}, {"frequency_cm-1": 1017, "symmetry": "Ag", "relative_intensity": null, "raman_active": true, "kinetic_energy": "O 91%", "motion": "stretches B–O symmetrically"}, {"frequency_cm-1": 1150, "symmetry": "Au", "relative_intensity": 74, "raman_active": false, "kinetic_energy": "B 53%, O 47%", "motion": "stretches B–O antisymmetrically"}, {"frequency_cm-1": 1169, "symmetry": "Ag", "relative_intensity": null, "raman_active": true, "kinetic_energy": "B 54%, O 45%", "motion": "stretches B–O antisymmetrically"}, {"frequency_cm-1": 1262, "symmetry": "Au", "relative_intensity": 36, "raman_active": false, "kinetic_energy": "B 69%, O 31%", "motion": "stretches B–O"}, {"frequency_cm-1": 1275, "symmetry": "Ag", "relative_intensity": null, "raman_active": true, "kinetic_energy": "B 66%, O 34%", "motion": "stretches B–O symmetrically"}, {"frequency_cm-1": 1368, "symmetry": "Ag", "relative_intensity": null, "raman_active": true, "kinetic_energy": "B 73%, O 27%", "motion": "stretches B–O antisymmetrically"}, {"frequency_cm-1": 1380, "symmetry": "Au", "relative_intensity": 100, "raman_active": false, "kinetic_energy": "B 74%, O 25%", "motion": "stretches B–O antisymmetrically"}, {"frequency_cm-1": 1431, "symmetry": "Ag", "relative_intensity": null, "raman_active": true, "kinetic_energy": "B 74%, O 26%", "motion": "stretches B–O antisymmetrically"}, {"frequency_cm-1": 1460, "symmetry": "Au", "relative_intensity": 22, "raman_active": false, "kinetic_energy": "B 70%, O 29%", "motion": "stretches B–O antisymmetrically"}]}, "structure": {"cell": {"a": 3.173, "b": 6.168, "c": 9.256, "alpha": 104.41, "beta": 90.57, "gamma": 92.02}, "sites": [["Co", "2i", 0.2284, 0.2175, 0.3593], ["Co", "2i", 0.2633, 0.6278, 0.8996], ["B", "2i", 0.1652, 0.1176, 0.8296], ["B", "2i", 0.1994, 0.6823, 0.354], ["O", "2i", 0.0617, 0.8618, 0.2992], ["O", "2i", 0.2416, 0.4783, 0.2558], ["O", "2i", 0.238, 0.3011, 0.945], ["O", "2i", 0.271, 0.7209, 0.5017], ["O", "2i", 0.2834, 0.9057, 0.8173]], "relaxed_in": "r²SCAN+U (U = 2.3 eV on Co)", "starting_structure": "a measured one from the Crystallography Open Database"}, "ground_state": {"method": "r²SCAN+U", "program": "dft", "energy_above_hull_meV_per_atom": 24, "magnetic_order": "antiferromagnetic"}, "notes_on_the_results": {"notes": ["The Born charges, as means over directions and each element's atoms, are 2.27 for Co, 2.32 for B and −1.83 for O. A line's dipole needn't follow from the mean Born charges, since their principal values run from 0.80 to 3.41 for B and from −3.02 to −0.89 for O."]}, "run_times": {"this_property": ["r²SCAN+U finite-difference Γ-point phonons with their ground state (36 atoms, 32 k-points, spin-polarised): 2.7 h on 16 vCPUs (AMD EPYC).", "r²SCAN+U single point with Berry-phase polarisation, 55 runs (36 atoms, 42 k-points, spin-polarised): 2.6 to 7.2 min each on 16 vCPUs (AMD EPYC), summing to 3.6 h.", "HSE06 single point (36 atoms, 12 k-points, spin-polarised): 9.9 min on 16 vCPUs (AMD EPYC).", "HSE06 DFPT permittivity and Born charges with their ground state (36 atoms, 12 k-points, spin-polarised): 43 min on 32 vCPUs (AMD EPYC).", "Together these used 126 vCPU-hours."]}}